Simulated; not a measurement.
{"formula": "MgMnRhPt", "space_group": "F-43m", "property": "magnetic moments under pressure", "method": {"name": "r²SCAN, from cells of slightly less and more volume with the shape and atoms relaxed, at 0 K", "program": "dft", "known_error": "In our tests of r²SCAN on three strongly magnetic metals, the net moment's fall with pressure was within 12% of the measured one in two of them, but three times too small in YFe₂, and in 29 crystals whose d ln m/d ln V was 1 or more, another meta-GGA found no magnetic order in half, and typically differed by a factor of two in the rest."}, "notes": ["The values leave out spin–orbit coupling.", "The remaining notes are on the crystal's structure and ground state.", "r²SCAN can give a metal moments that are too large, or that the real one lacks, and can choose the wrong order."], "caution": "The crystal's structure or ground state is in some doubt; see the notes after the results.", "values": {"log_moment_slope_with_log_volume": 0.3, "hydrostatic_bulk_modulus_GPa": 153}, "structure": {"cell": {"a": 6.171}, "sites": [["Mg", "4a", 0, 0, 0], ["Mn", "4b", 0.5, 0.5, 0.5], ["Rh", "4c", 0.25, 0.25, 0.25], ["Pt", "4d", 0.75, 0.75, 0.75]], "relaxed_in": "r²SCAN", "starting_structure": "a calculated one from the Alexandria database"}, "ground_state": {"method": "r²SCAN", "program": "dft", "energy_above_hull_meV_per_atom": 15, "magnetic_order": "ferromagnetic", "kind_of_order_is_decided_in_this_method": false}, "notes_on_the_results": {"notes": ["With 2% less and more volume (steps of 0.02 in ln V), and the shape and atoms relaxed, in the same magnetic order, the pressure changes by +3.21 and −2.91 GPa, which is a bulk modulus of 153 GPa.", "The integral of the spin density's size, which is 1.25 μB per atom, changes by −0.60% when squeezed and by +0.58% when stretched, so d ln m/d ln V is 0.30. The net moment changes by −0.030 and +0.029 μB per formula unit.", "The remaining notes are on the crystal's structure and ground state.", "The magnetic order is undecided, since the lowest states are too close to rank with confidence."]}, "run_times": {"this_property": ["r²SCAN relaxation in a fixed cell, 3 runs (4 atoms, 15×15×15 k-mesh, spin-polarised, 1 step): 5 to 9 s each on 16 vCPUs (AMD EPYC), summing to 21 s."]}}